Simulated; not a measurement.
{"formula": "MgTi4", "space_group": "Immm", "property": "orbital make-up of the electronic states", "method": {"name": "r²SCAN, with Löwdin's projections of the states", "program": "our DFT code", "known_error": "In our tests on 61 crystals, our DFT code and VASP agreed within 0.05 eV on a centre and 1 point on a share nine times in ten, but another choice of orbitals often changes a share by 10 to 60% of itself, and typically moves a centre by 0.1 eV, or by 0.3 for an early metal's d and 0.7 for a metal's p."}, "notes": ["Our DFT code projects the states on free atoms' orbitals, made orthogonal by Löwdin's method, and our own script averages over energy, so counts and shares are approximate.", "A shell's centre is the mean energy of the middle 80% of its filled states, over all its element's atoms, and its marks are the means around their 10% and 90% points. Its count includes its share of the bonds, so a formally empty shell has one too.", "Energies are from the Fermi level, and states are counted down to −17 eV. A shell may have gaps between its marks, so its centre is a mean and needn't be a level. Weight in a distant band can pull a mark far out, and the centre too.", "Densities of states are of both spins, and are converged to about 5%, except beside narrow peaks and in dips. Those at the Fermi level are averaged over about 0.1 eV, so beside a steep edge they take in its tail.", "The rest of the states lies in shells that aren't named, such as most elements' outer s, or in no orbital, as between the atoms. Most metals' empty p shells aren't projected on, so their neighbours' counts and shares take in part of that weight.", "The remaining notes are on the crystal's structure and ground state.", "r²SCAN can give a metal moments that are too large, or that the real one lacks, and can choose the wrong order."], "structure": {"cell": {"a": 2.966, "b": 4.196, "c": 14.813}, "sites": [["Mg", "2a", 0, 0, 0], ["Ti", "4i", 0, 0, 0.2039], ["Ti", "4i", 0, 0, 0.3911]], "relaxed_in": "r²SCAN", "starting_structure": "a calculated one from the Alexandria database"}, "values": {"filled_shells": {"Ti 3d": {"electrons_per_atom": 3.0, "centre_eV": -1.1, "lower_mark_eV": -2.4, "upper_mark_eV": -0.3}}, "states_at_the_fermi_level_per_eV_per_atom": 0.76, "mean_states_per_eV_per_atom_in_ranges_from_the_fermi_level": {"−1.5 to 0 eV": 1.36, "−0.3 to 0 eV": 0.98, "0 to 0.3 eV": 0.63, "0 to 1.5 eV": 1.24}, "shares_at_the_fermi_level_percent": {"Ti 3d": 88, "the rest": 12}, "states_at_the_fermi_level_per_eV_per_atom_of_its_element": {"Ti 3d": 0.84}}, "ground_state": {"method": "r²SCAN", "program": "our DFT code", "energy_above_hull_meV_per_atom": 95, "magnetic_order": "antiferromagnetic"}, "notes_on_the_results": {"notes": ["Within 1.5 eV of the Fermi level the density of states, per eV and atom and averaged over about 0.1 eV, is highest (1.90) at +1.15 eV. Within 1.5 eV of the Fermi level it is lowest (0.60) at +0.20 eV."]}, "run_times": {"this_property": ["Our DFT code, r²SCAN single point with density of states (10 atoms, 8×8×8 k-mesh, 14×14×14 k-mesh for the density of states, spin-polarised): 83 s on 16 vCPUs (Intel Xeon)."]}}